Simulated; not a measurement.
{"reaction": "[B(NCO)3]2 → 2 B(NCO)3", "what": "Splitting the dimer of tris(isocyanato)borane, in the gas", "ligands": {"NCO": "isocyanato"}, "about": "Each species is calculated as one uncharged molecule in vacuum, in its lowest form found, whatever its form in a real solid, liquid or vapour. Molecules are chosen to fill series, and some have never been made.", "series": ["Splitting the dimer of M(NCO)3, in the gas", "Splitting the dimer of BZ3, in the gas"], "method": {"program": "The DFT code, in Gaussian basis sets, with all electrons and scalar relativity (X2C).", "structures": "Shapes, conformers and spins were searched with the learned potential OrbMol-v2. The lowest few of each spin were then relaxed in PBE0-D3(BJ), which also gave the harmonic vibrations. That used x2c-TZVPPall on C and H, and the energies' basis on other atoms.", "energies": "Single points on those structures, each with a search for lower electronic states, in x2c-TZVPPall (quadruple zeta from K on) with added diffuse functions, and with no counterpoise correction. Open shells are unrestricted, and so is a singlet where that lowers it. Each species has the spin that is lowest in ωB97M-V, which is the main method. ωB97M(2) is a double hybrid.", "CCSD(T)": "On restricted Hartree–Fock orbitals, in x2c-TZVPPall, plus MP2's change on going to x2c-QZVPPall with added diffuse functions. Hf to Hg instead have cc-pwCVTZ-PP and cc-pwCVQZ-PP, with core potentials. The valence is correlated, with any shells just under it, and the rest is frozen. It isn't extrapolated to a complete basis.", "thermal_terms": "An ideal gas at 1 bar, of rigid rotors with PBE0-D3(BJ)'s unscaled harmonic vibrations. The entropy of modes under about 100 cm⁻¹ is damped by Grimme's formula. Only one conformer counts, so entropies and free energies of floppy molecules are rough. All the methods share these terms, and the spin–orbit shift.", "charges_and_bond_orders": "Intrinsic charges and spin populations come from the DFT code's own form of intrinsic atomic orbitals, and bond orders are Wiberg–Mayer indices in similar orbitals.", "spin_orbit_coupling": "Only degenerate radicals' first-order lowering is counted, from their PBE0 orbitals, or for a free atom from the DFT code's built-in PBE atom."}, "check_against_measurements": "This reaction counts as unchecked, as the check had too few cases like it. On 20 measured enthalpies of splitting dimers (halides of Li, Na, K, Al, Ga, In, Sn and Fe, and Al2Me6), ωB97M-V is off by a mean of 5 kJ/mol (3.1%), and passes the marks that were set beforehand.", "check_of_the_search": "Of 139 random reactions that were searched again, with 2.5 times the effort and other random starts, 0 of 263 species and 2 of 32 saddles came out over 4 kJ/mol lower. The largest fall in a barrier was 41 kJ/mol (13%). The reaction enthalpies moved by a mean of 0.1 kJ/mol (0.04%). That leaves out 1 whose repeat hadn't ended.", "products_less_reactants": {"enthalpy_at_298_K_kJ_per_mol": {"ωB97M-V": 16.8, "PBE0-D3(BJ)": 16.3, "r²SCAN-D4": 19.8, "ωB97M(2)": 17.2, "CCSD(T)": 19.6}, "agreement": "The 5 values agree on its sign. They span 3 kJ/mol, or 21% of ωB97M-V's.", "its_parts_kJ_per_mol": {"ωB97M-V electronic energy": 21.6, "spin–orbit shift": 0.0, "PBE0-D3(BJ) zero-point energy": -1.8, "heating to 298 K": -3.1}, "PBE0-D3(BJ)_entropy_at_298_K_J_per_mol_K": 161, "ωB97M-V_Gibbs_energy_at_1_bar_kJ_per_mol": {"298 K": -31, "500 K": -68, "700 K": -104}, "D3(BJ)_dispersion's_part_of_PBE0's_value_kJ_per_mol": 17.1}, "ceilings_on_the_rate": {"method": "A rough ceiling, as no path was searched: the equilibrium constant, times the rate at which the two products would rejoin if every collision of hard spheres 5 Å across did so, and at most kT/h. A barrier to rejoining, a change of spin or the need to line up makes the real rate lower, perhaps by powers of ten. It's the forward rate alone, in the high-pressure limit, so a small molecule at a reactor's pressure can be far slower, and a surface far faster. The rates aren't checked against measurements, and an error of 10 kJ/mol changes one 8-fold at 300 °C. The methods share their entropies, whose error can be tenfold too, and isn't in the spread.", "200 °C": "In every method it's at the cap that kT/h sets, 10^13.0 per s, so the energies don't limit it.", "300 °C": "In every method it's at the cap that kT/h sets, 10^13.1 per s, so the energies don't limit it.", "400 °C": "In every method it's at the cap that kT/h sets, 10^13.1 per s, so the energies don't limit it."}, "species": [{"species": "[B(NCO)3]2", "name": "tris(isocyanato)borane dimer", "formula": "C6B2N6O6", "spin": "singlet", "starts_relaxed": {"by the learned potential": 72, "by DFT, until clearly higher": 5}, "in_PBE0-D3(BJ)": {"bonds_to_the_centre": [{"ligand": "NCO", "count": 4, "distances_Å": {"B–N": 1.418}, "bond_order": 1.07, "relaxed_force_constant_N_per_m": 536, "ligand's_intrinsic_charge_e": -0.17}, {"ligand": "NCO", "count": 2, "distances_Å": {"B–N": 1.429}, "bond_order": 1.04, "relaxed_force_constant_N_per_m": 493, "ligand's_intrinsic_charge_e": -0.2}], "angles_degrees": {"N–B–N": [118, 120, 122]}, "distance_between_the_centres_Å": 6.014, "bond_order_between_the_centres": 0.0, "centre's_charge_e": {"intrinsic": 0.55, "Bader": 2.33}, "dipole_moment_D": 0.11, "highest_filled_level_eV": -9.14, "orbital_gap_eV": 7.1, "zero_point_energy_kJ_per_mol": 246.5, "entropy_at_298_K_J_per_mol_K": 631, "strongest_harmonic_infrared_bands_[cm⁻¹,km/mol]": [[1089, 668], [1102, 1231], [1601, 1394], [2354, 1760], [2368, 7255]], "atoms_Å": "B 0.000 0.000 0.000; O -1.628 0.941 -3.092; C -1.185 0.819 -2.029; N -0.768 0.780 -0.902; O 1.142 0.104 3.448; C 0.685 0.259 2.392; N 0.184 0.485 1.327; O 1.864 -3.114 0.180; C 1.231 -2.177 -0.084; N 0.569 -1.238 -0.429; B 3.200 -3.238 3.929; O 3.661 -0.638 1.433; C 3.729 -1.450 2.260; N 3.876 -2.275 3.119; O -0.212 -2.839 2.743; C 0.795 -3.116 3.252; N 1.796 -3.453 3.819; O 6.048 -4.448 5.807; C 5.027 -4.199 5.319; N 3.927 -4.009 4.872"}}, {"species": "B(NCO)3", "name": "tris(isocyanato)borane", "formula": "C3BN3O3", "spin": "singlet", "starts_relaxed": {"by the learned potential": 32, "by DFT, until clearly higher": 2}, "in_PBE0-D3(BJ)": {"bonds_to_the_centre": [{"ligand": "NCO", "count": 3, "distances_Å": {"B–N": 1.424}, "bond_order": 1.06, "relaxed_force_constant_N_per_m": 510, "ligand's_intrinsic_charge_e": -0.18}], "angles_degrees": {"N–B–N": [120]}, "centre's_charge_e": {"intrinsic": 0.55, "Bader": 2.33}, "dipole_moment_D": 0.0, "highest_filled_level_eV": -9.19, "orbital_gap_eV": 7.24, "zero_point_energy_kJ_per_mol": 122.4, "entropy_at_298_K_J_per_mol_K": 396, "strongest_harmonic_infrared_bands_[cm⁻¹,km/mol]": [[654, 86], [663, 63], [1103, 871], [1593, 934], [2368, 5118]], "atoms_Å": "B 0.000 0.000 0.000; O -2.342 -0.026 -2.760; C -1.552 0.183 -1.939; N -0.721 0.492 -1.125; O 1.958 2.967 0.684; C 1.435 1.935 0.633; N 0.946 0.835 0.660; O 0.383 -2.941 2.076; C 0.117 -2.117 1.306; N -0.225 -1.327 0.466"}}], "notes_on_the_results": {"remarks": ["The lowest dimer found is a loose pair, with no bonded bridge."]}, "run_times": ["search over shapes, conformers and spins, with the learned potential OrbMol-v2, 2 runs (10 to 20 atoms): 57 to 237 s each on 4 vCPUs (AMD EPYC).", "PBE0-D3(BJ) relaxations and vibrations, in the DFT code (20 atoms): 545 s on 16 vCPUs (Intel Xeon).", "single points in four functionals, with PBE0's charges and bond orders, in the DFT code (20 atoms): 143 s on 16 vCPUs (AMD EPYC).", "PBE0-D3(BJ) relaxations and vibrations, in the DFT code (10 atoms): 112 s on 4 vCPUs (AMD EPYC).", "single points in four functionals, with PBE0's charges and bond orders, in the DFT code (10 atoms): 95 s on 4 vCPUs (AMD EPYC).", "CCSD(T) in a triple-zeta basis, and MP2 in a quadruple-zeta one, in the DFT code (20 atoms): 46 s on one H200.", "CCSD(T) in a triple-zeta basis, and MP2 in a quadruple-zeta one, in the DFT code (10 atoms): 113 s on 16 vCPUs (Intel Xeon)."]}